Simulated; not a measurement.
{"formula": "KAgMgBr4", "space_group": "P2_1/m", "property": "effective masses", "method": {"name": "r²SCAN+rVV10 without spin–orbit coupling or phonons, as the bare bands' conductivity masses, averaged over each edge's carriers at 300 K", "program": "The DFT code and BoltzTraP2 26.3.1", "known_error": "We have no test on bands as narrow as its holes', whose masses depend strongly on the functional, and whose real carriers often hop as small polarons, while in our tests the electrons' masses of 12 semiconductors were 8% off HSE06's."}, "notes": ["A carrier's mass is the harmonic mean over directions.", "The distance to the next band is the least at one k-point, among the states within 0.1 eV of the edge.", "Coordinates of k are in the reciprocal axes of the conventional cell.", "The remaining notes are on the crystal's structure and ground state.", "r²SCAN+rVV10 puts Cu's and Ag's filled d levels too high, so such a compound's gap is typically 1 to 2 eV too narrow, and can close."], "caution": "The crystal's structure or ground state is in some doubt; see the notes after the results.", "values": {"electron_mass_mₑ": 0.36, "electron_masses_by_direction_mₑ": {"at 9° from the normal to the ab plane": 0.39, "across that direction": 0.35}, "electron_density_of_states_mass_mₑ": 0.36, "effective_density_of_conduction_states_at_300_K_per_cm3": 5.3e+18, "conduction_bottom_at": "Γ", "distance_to_the_next_conduction_band_eV": 1.16, "hole_mass_mₑ": 5.3, "hole_masses_by_direction_mₑ": {"along b": 2.2, "at 6° from [10−1]": 14, "at 21° from [101]": 22}, "hole_density_of_states_mass_mₑ": 8.7, "effective_density_of_valence_states_at_300_K_per_cm3": 6.4e+20, "valence_top_at": "zone-boundary point k = (0, 0, 0.5)", "distance_to_the_next_valence_band_eV": 0.0}, "structure": {"cell": {"a": 6.748, "b": 7.374, "c": 8.616, "beta": 103.96}, "sites": [["K", "2e", 0.2191, 0.25, 0.053], ["Ag", "2e", 0.2526, 0.25, 0.5973], ["Mg", "2e", 0.7772, 0.25, 0.6656], ["Br", "2e", 0.5132, 0.25, 0.4097], ["Br", "2e", 0.6039, 0.25, 0.8896], ["Br", "4f", 0.0304, -0.0042, 0.7235]], "relaxed_in": "r²SCAN+rVV10", "starting_structure": "a calculated one from the Alexandria database"}, "ground_state": {"method": "r²SCAN+rVV10", "program": "dft", "energy_above_hull_meV_per_atom": 77, "magnetic_order": "none"}, "notes_on_the_results": {"notes": ["The remaining notes are on the crystal's structure and ground state.", "The crystal's relaxation moved far from the starting structure."]}, "run_times": {"this_property": ["r²SCAN+rVV10 single point with band energies, 6 runs (14 atoms, 24 k-points): from 5 s (bands at 80 k-points) to 29 s (bands at 260 k-points) on 16 vCPUs, summing to 2.0 min.", "BoltzTraP2, band interpolation and Boltzmann transport (14 atoms, 5 bands, 581 irreducible k-points): 12 s on 4 vCPUs (AMD EPYC).", "Together these used 33 vCPU-minutes."]}}